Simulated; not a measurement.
{"formula": "Li3ReH6", "space_group": "Cmc2_1", "property": "orbital make-up of the electronic states", "method": {"name": "r²SCAN, with Löwdin's projections of the states", "program": "our DFT code", "known_error": "In our tests on 61 crystals, our DFT code and VASP agreed within 0.05 eV on a centre and 1 point on a share nine times in ten, but another choice of orbitals often changes a share by 10 to 60% of itself, and typically moves a centre by 0.1 eV, or by 0.3 for an early metal's d and 0.7 for a metal's p."}, "notes": ["Our DFT code projects the states on free atoms' orbitals, made orthogonal by Löwdin's method, and our own script averages over energy, so counts and shares are approximate.", "A shell's centre is the mean energy of the middle 80% of its filled states, over all its element's atoms, and its marks are the means around their 10% and 90% points. Its count includes its share of the bonds, so a formally empty shell has one too.", "Energies are from the valence-band top, and states are counted down to −12 eV. A shell may have gaps between its marks, so its centre is a mean and needn't be a level. Weight in a distant band can pull a mark far out, and the centre too.", "The shares of the highest filled and the lowest empty state are means over any states that are degenerate with them. Those within 0.3 eV can differ, since a flatter band nearby can outweigh that state.", "The rest of the states lies in shells that aren't named, such as most elements' outer s, or in no orbital, as between the atoms. Most metals' empty p shells aren't projected on, so their neighbours' counts and shares take in part of that weight.", "These states are calculated without spin–orbit coupling, which would split Re 5d.", "The remaining notes are on the crystal's structure and ground state.", "The gap in r²SCAN is typically 20 to 30% too narrow, by our tests."], "values": {"filled_shells": {"Re 5d": {"electrons_per_atom": 6.5, "centre_eV": -2.28, "lower_mark_eV": -5.5, "upper_mark_eV": -0.2}, "H 1s": {"electrons_per_atom": 1.3, "centre_eV": -4.79, "lower_mark_eV": -7.5, "upper_mark_eV": -3.4}}, "shares_within_0.3_eV_of_the_valence_band_top_percent": {"Re 5d": 92, "H 1s": 2, "the rest": 6}, "shares_within_0.3_eV_of_the_conduction_band_bottom_percent": {"Re 5d": 46, "H 1s": 26, "the rest": 28}, "shares_of_the_highest_filled_state_percent": {"Re 5d": 91, "H 1s": 2, "the rest": 7}, "shares_of_the_lowest_empty_state_percent": {"Re 5d": 46, "H 1s": 27, "the rest": 27}}, "structure": {"cell": {"a": 8.83, "b": 7.142, "c": 4.927}, "sites": [["Li", "4a", 0, 0.0337, 0], ["Li", "8b", 0.1783, 0.3432, 0.1084], ["Re", "4a", 0, 0.3298, 0.5817], ["H", "4a", 0, 0.1946, 0.2925], ["H", "4a", 0, 0.4407, 0.9182], ["H", "8b", 0.1108, 0.1666, 0.7394], ["H", "8b", 0.1889, 0.3856, 0.5369]], "relaxed_in": "r²SCAN", "starting_structure": "a calculated one from the Alexandria database"}, "ground_state": {"method": "r²SCAN", "program": "our DFT code", "energy_above_hull_meV_per_atom": 27, "magnetic_order": "none"}, "run_times": {"this_property": ["Our DFT code, r²SCAN single point with density of states (20 atoms, 5×5×5 k-mesh, 1,100-point k-mesh for the density of states): 15 s on 16 vCPUs (Intel Xeon)."]}}